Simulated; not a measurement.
{"formula": "BaSbO2Cl", "space_group": "Cmcm", "property": "surface energy and band edges", "of": {"face": "(0 1 0)", "termination": "half a plane of Cl, with Ba at 1.55 Å beneath it as cut"}, "method": {"name": "r²SCAN on a slab, with HSE06 for the band edges that are marked so", "program": "dft", "known_error": "In our tests on ten faces, ionisation energies were on average 0.4 eV off in HSE06 and 0.8 in r²SCAN, and up to 1.1 and 1.7 too low (MgO), and seven faces' affinities 0.3 and 0.4 eV off on average, and up to 0.9 and 1.2; the surface energy is untested."}, "notes": ["The cut leaves half of one plane on each side, and a face that ends in a whole plane can have very different values.", "The cut breaks 12.3 Ba–Cl (3.35 Å) bonds per nm², for the two new faces together.", "The slab is bare and stoichiometric. A learned potential (PET-OMat) chose its cut and starting positions, from which r²SCAN relaxed it, with its middle held. A reconstruction may have been missed.", "The values leave out spin–orbit coupling.", "The remaining notes are on the crystal's structure and ground state.", "The gap in r²SCAN is typically 20 to 30% too narrow, by our tests."], "structure": {"cell": {"a": 5.88, "b": 12.924, "c": 5.544}, "sites": [["Ba", "4c", 0, 0.1278, 0.25], ["Sb", "4c", 0, 0.4311, 0.25], ["O", "8e", 0.2837, 0, 0], ["Cl", "4c", 0, 0.7518, 0.25]], "relaxed_in": "r²SCAN", "starting_structure": "a measured one from the Crystallography Open Database", "slab": {"atoms": 30, "thickness_A": 19.4, "surface_cell": {"a": 5.54, "b": 5.88, "gamma": 90.0}}}, "values": {"surface_energy_J_per_m2": 0.38, "ionisation_energy_eV": 5.93, "electron_affinity_eV": 2.59, "ionisation_energy_hse06_eV": 6.35, "electron_affinity_hse06_eV": 2.37, "gap_at_face_eV": 3.34, "tensile_surface_stress_averaged_over_directions_N_per_m": -0.1, "outer_atoms_move_out_from_slab_middle_A": {"Cl": -0.32}}, "ground_state": {"method": "r²SCAN", "program": "dft", "energy_above_hull_meV_per_atom": 0, "magnetic_order": "none"}, "run_times": {"this_property": ["The learned potential PET-OMat, first guess at the structure, which DFT may not use (10 atoms): 9 s on 4 vCPUs (AMD EPYC).", "The learned potential PET-OMat, screening and relaxations of candidate slabs, 3 runs (at most 128 atoms): from 42 s (1 face) to 5.2 min (13 faces) on 16 vCPUs, summing to 6.6 min.", "r²SCAN relaxation in a fixed cell, 6 runs (cell with vacuum): from 9 s (30 atoms, 9 k-points, 2 steps) to 27 s (50 atoms, 6 k-points, 5 steps) on 16 vCPUs (AMD EPYC), summing to 1.8 min.", "r²SCAN single point, 10 runs: from 8 s (10 atoms, 4×4×4 k-mesh) to 38 s (30 atoms, 8 k-points, cell with vacuum) on 4 vCPUs (Intel Xeon), summing to 3.4 min.", "r²SCAN single point, 2 runs (cell with vacuum): 18 s (40 atoms, 12 k-points) and 30 s (50 atoms, 8 k-points) on 16 vCPUs (AMD EPYC).", "r²SCAN single point with band energies, 3 runs (cell with vacuum): from 30 s (30 atoms, 16 k-points, bands at 28 k-points) to 53 s (50 atoms, 8 k-points, bands at 18 k-points) on 16 vCPUs (AMD EPYC), summing to 2.0 min.", "r²SCAN single point with band energies (10 atoms, 36 k-points, bands at 1 k-point): 7 s on 4 vCPUs (Intel Xeon).", "HSE06 single point with band energies (10 atoms, 36 k-points, bands at 3 k-points): 17 s on 16 vCPUs (AMD EPYC).", "HSE06 single point, 3 runs (cell with vacuum): from 19 s (20 atoms, 9 k-points) to 53 s (30 atoms, 6 k-points) on 16 vCPUs (AMD EPYC), summing to 2.1 min.", "Together these used 3.9 vCPU-hours.", "These runs were for 3 cuts of its faces together."]}}